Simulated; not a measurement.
{"formula": "C11H11NO6", "space_group": "P-1", "property": "band gap", "method": {"name": "HSE06, without phonons or spin–orbit coupling, but for the values that name the coupling", "program": "dft", "known_error": ""}, "notes": ["Coordinates of k are in the reciprocal axes of the conventional cell."], "caution": "The crystal's structure or ground state is in some doubt; see the notes after the results.", "values": {"band_gap_eV": 3.89, "gap_type": "direct", "valence_top_at": "zone-boundary point k = (0.5, 0, −0.5)", "conduction_bottom_at": "zone-boundary point k = (0.5, 0, −0.5)", "least_direct_gap_eV": 3.89, "band_gap_with_spin_orbit_eV": 3.89}, "structure": {"cell": {"a": 7.167, "b": 8.234, "c": 9.398, "alpha": 103.21, "beta": 90.81, "gamma": 100.33}, "sites": [["C", "2i", -0.0059, 0.4868, 0.1967], ["C", "2i", 0.1983, 0.9577, 0.8736], ["C", "2i", 0.1927, 0.8527, 0.3162], ["C", "2i", 0.2183, 0.0135, 0.4068], ["C", "2i", 0.194, 0.5387, 0.2735], ["C", "2i", 0.2227, 0.7153, 0.3716], ["C", "2i", 0.2685, 0.0374, 0.5545], ["C", "2i", 0.2766, 0.7434, 0.5198], ["C", "2i", 0.2983, 0.9032, 0.6156], ["C", "2i", 0.3331, 0.5263, 0.1532], ["C", "2i", 0.3555, 0.9227, 0.7736], ["H", "2i", 0.1133, 0.5179, 0.7227], ["H", "2i", -0.0313, 0.5779, 0.1346], ["H", "2i", -0.0215, 0.3625, 0.1214], ["H", "2i", 0.1444, 0.0497, 0.0694], ["H", "2i", 0.1504, 0.8339, 0.2019], ["H", "2i", 0.1952, 0.1206, 0.3653], ["H", "2i", 0.216, 0.4488, 0.3384], ["H", "2i", 0.3048, 0.6377, 0.5624], ["H", "2i", 0.3961, 0.8052, 0.7881], ["H", "2i", 0.4783, 0.0237, 0.8122], ["H", "2i", 0.4865, 0.6029, 0.94], ["O", "2i", 0.0294, 0.9171, 0.8314], ["O", "2i", 0.2575, 0.0288, 0.0097], ["O", "2i", 0.2836, 0.2335, 0.7761], ["O", "2i", 0.3097, 0.3269, 0.5788], ["O", "2i", 0.3458, 0.6196, 0.0671], ["O", "2i", 0.4283, 0.4035, 0.1459], ["N", "2i", 0.2886, 0.2105, 0.6424]], "relaxed_in": "r²SCAN+rVV10", "starting_structure": "a measured one from the Crystallography Open Database"}, "ground_state": {"method": "r²SCAN+rVV10", "program": "dft", "energy_above_hull_meV_per_atom": 287, "band_gap_eV": 2.99, "magnetic_order": "none"}, "notes_on_the_results": {"notes": ["Spin–orbit coupling doesn't change the gap in r²SCAN on this structure, and so is taken not to change HSE06's.", "The remaining notes are on the crystal's structure and ground state.", "The crystal's relaxation moved far from the starting structure.", "Its volume ends 10% smaller than in the measured structure from which it began. The calculation leaves out thermal and zero-point expansion."]}, "run_times": {"this_property": ["HSE06 single point with band energies (58 atoms, 24 k-points, bands at 5 k-points): 50 s on 32 vCPUs (Intel Xeon).", "r²SCAN single point, 2 runs (58 atoms): 10 s (24 k-points) and 38 s (90 k-points) on 16 vCPUs (Intel Xeon).", "r²SCAN single point with band energies, 3 runs (58 atoms, 24 k-points): from 12 s (bands at 52 k-points) to 20 s (bands at 15 k-points) on 16 vCPUs, summing to 51 s.", "r²SCAN+SOC single point with band energies (58 atoms, 24 k-points, with a search for the band edges over many further k-points): 18 s on 16 vCPUs (AMD EPYC).", "Together these used 58 vCPU-minutes.", "Of these, the runs added for a study of the band edges with spin–orbit coupling (methods run: r²SCAN, r²SCAN+SOC) used 31 vCPU-minutes.", "A calculation may also rest on runs that weren't added for it."]}}